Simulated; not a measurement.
{"material": "amorphous SiO₂/largely crystalline HfO₂ with an oxide layer of 75% Sr and 25% Mo", "family": "dipole layers between amorphous silica and largely crystalline hafnia", "design": {"dopant": "Sr", "codopant": "Mo", "share": 25}, "added_cations_1e14_per_cm2": {"Mo": 1.81, "Sr": 5.44}, "method": "Learned potentials made this structure. NEP89 quenched the two films, and PET-MAD relaxed them, and then, with every mass set to 25 u, melted the middle of the stack at 5000 K, held it at 3200 K for 4.5 ps, cooled it to 1400 K in 9 ps and then to 100 K, and relaxed it. r²SCAN at 500 eV (PAW, Γ point, dipole correction) then relaxed it for up to 12 steps, towards 0.12 eV/Å. Atoms tagged 0 stayed where the potentials put them, and those tagged 2 moved as one body. The undoped stacks' and crystalline oxides' values were calculated beforehand in the DFT code, with the same PAW files. A threshold shift is the vacuum step of a blank, which is the same stack with a layer of HfO₂, less this stack's.", "check_against_measurements": "This method missed its check: for six elements, differences between mean shifts were 0.32 V off, where 0.25 was allowed and predicting no change gives 0.44. That supports a large change's direction, and not its size. The other quantities are unchecked. No measured shift was compared for Mo. Measured with Sr alone, in other stacks: the most negative of five caps of unknown dose (Kirsch et al., Applied Physics Letters, 2008), whose shifts were 0.25 to 0.6 V in size (Sivasubramani et al., VLSI Symposium 2007).", "limits": "There is no silicon channel, gate metal or fixed charge, and the layer was put at the interface by hand. The potentials have no explicit long-range electrostatics. PET-MAD's energies favour large dipoles more than r²SCAN's do, so it probably exaggerates differences between layers. The slab's free faces can set its gap. The melt's height is fixed by an assumed volume for each oxide, which the added thickness mostly repeats.", "note": "This is one small glass. Its step scatters from glass to glass by 0.6 to 1.2 V, depending on the layer, so only the mean of many is a prediction. A state's shares are as the DFT code divides it among the atoms, and another division would give other shares.", "zero_of_the_shifts": "The blank only adds HfO₂ to HfO₂, which should shift nothing, yet its vacuum step lies 0.26 ± 0.05 V from that of the stack with no layer, for an unknown cause. So the zero of these shifts is unsure by about that much, and those from the blank were mostly more negative than the measured ones.", "threshold_shift_of_all_cells_V": {"mean": -0.851, "standard_error": 0.081, "cells": 127, "mean_from_the_stack_with_no_layer": -0.588}, "r2SCAN": {"vacuum_step_hafnia_less_silica_eV": -0.997, "slab_gap_eV": 1.927, "highest_filled_state_shares": {"O": 0.95, "Si": 0.0, "Hf": 0.05, "Sr": 0.0, "Mo": 0.0}, "lowest_empty_state_shares": {"O": 0.36, "Si": 0.01, "Hf": 0.01, "Sr": 0.01, "Mo": 0.61}, "threshold_shift_V": -0.926, "largest_force_left_eV_per_angstrom": 0.103, "dopants": {"Mo": {"effective_coordination_number": 4.12, "oxygen_bond_angstrom": 1.812, "share_of_its_oxygens_on_Si": 0.22, "share_of_its_oxygens_on_Hf": 0.33}, "Sr": {"effective_coordination_number": 5.64, "oxygen_bond_angstrom": 2.538, "share_of_its_oxygens_on_Si": 0.41, "share_of_its_oxygens_on_Hf": 0.48}}, "Si_O_Si_bridges": 43, "oxygens_on_one_Si": 10, "O_O_bonds": 0}, "structure_from_the_learned_potentials": {"cell_angstrom": [10.5, 10.5, 29.0], "elements": "O O O O O Si O Si O O O O Si O Si O Si O Si O O O O Si O Si Si Si O Si O O O Si O Si Si O Si Si O O Si O O Si O Si O O O O O O O Si Si O O O O Si O O O O O O Si O O Si O O O O Hf O Hf Hf Hf Hf O O O O O O O Hf O O O O O O Hf O Hf Hf O O O O O O Hf O O O O Hf O Hf O O O Hf O Hf O O O O Hf O O O O O Hf Hf Hf O O Hf Hf O O Hf O Hf Hf Hf O O O O Sr Sr Sr Sr Sr O O O O Sr Mo O O O O Mo", "tags": "11101000101010011001111111101001000111111101001000110011101000000100001011211122222121222121112122121111212211212121222222112212221211111211211211111111111111111111", "positions_angstrom": [[4.282, 1.42, 10.502], [2.357, 7.768, 9.718], [5.927, 5.648, 11.217], [7.817, 4.798, 7.778], [0.223, 2.135, 14.246], [1.522, 1.25, 6.027], [5.402, 3.393, 7.521], [4.64, 0.647, 6.158], [2.053, 2.262, 11.808], [2.52, 8.545, 5.207], [4.157, 4.538, 9.586], [1.077, 5.396, 6.508], [4.574, 0.337, 9.287], [9.558, 6.74, 7.739], [8.636, 4.002, 6.622], [9.311, 1.117, 9.003], [2.032, 7.066, 11.135], [3.071, 0.876, 5.913], [10.462, 2.067, 8.381], [1.874, 7.996, 12.459], [0.587, 6.351, 11.134], [7.653, 6.78, 9.574], [2.775, 10.255, 11.959], [9.678, 3.147, 14.917], [8.274, 9.997, 10.753], [9.909, 5.269, 11.219], [2.833, 9.125, 13.13], [1.106, 8.886, 5.924], [8.223, 3.478, 14.357], [4.436, 5.568, 5.526], [0.708, 10.421, 5.464], [6.163, 1.139, 16.588], [4.964, 9.688, 5.525], [10.241, 6.297, 6.32], [1.336, 2.779, 5.422], [6.756, 9.618, 11.131], [4.429, 4.992, 11.129], [7.58, 2.048, 10.955], [3.382, 1.266, 11.889], [8.722, 1.064, 10.528], [3.225, 6.041, 11.48], [9.49, 4.913, 9.711], [2.011, 4.146, 6.054], [8.545, 5.902, 11.902], [1.316, 8.785, 7.551], [4.153, 4.334, 8.006], [0.693, 2.782, 9.644], [5.995, 3.208, 5.997], [0.04, 7.7, 5.542], [4.352, 5.691, 7.147], [0.036, 3.933, 11.925], [6.832, 8.044, 11.659], [7.597, 3.036, 5.891], [9.241, 5.176, 5.652], [3.109, 10.159, 9.124], [0.569, 2.526, 11.229], [7.236, 6.553, 11.122], [9.753, 3.099, 7.363], [5.719, 9.843, 9.912], [5.626, 4.54, 5.132], [3.855, 8.33, 7.446], [4.02, 8.399, 5.816], [4.667, 7.1, 5.08], [5.421, 1.825, 5.393], [1.115, 1.322, 7.572], [6.287, 10.227, 12.565], [2.792, 3.655, 7.407], [5.012, 0.698, 7.743], [2.661, 8.774, 8.468], [3.067, 4.83, 5.012], [4.05, 1.515, 13.319], [8.626, 5.834, 8.708], [5.766, 0.642, 20.232], [9.475, 8.317, 19.688], [2.347, 2.101, 23.987], [0.68, 0.363, 18.25], [5.719, 7.161, 18.661], [5.951, 8.476, 20.194], [7.597, 8.498, 23.56], [2.345, 5.912, 22.464], [0.597, 8.499, 23.562], [0.597, 3.248, 23.562], [7.597, 7.025, 22.172], [7.082, 5.818, 18.057], [0.596, 9.75, 21.977], [9.516, 5.144, 18.162], [0.597, 1.777, 22.172], [5.848, 7.353, 23.986], [0.597, 4.5, 21.979], [7.9, 4.785, 19.489], [9.345, 9.792, 23.933], [5.807, 5.638, 20.254], [2.277, 2.976, 17.057], [1.5, 8.16, 19.101], [9.346, 2.101, 23.986], [7.176, 8.452, 17.855], [4.097, 8.498, 23.563], [7.596, 1.776, 22.172], [5.956, 1.79, 18.465], [5.846, 5.912, 22.464], [9.336, 0.407, 20.248], [4.352, 8.521, 13.275], [7.729, 2.855, 18.908], [9.181, 0.162, 16.472], [2.346, 7.352, 23.988], [7.602, 0.349, 18.456], [5.846, 0.663, 22.461], [9.346, 7.351, 23.987], [4.953, 3.56, 18.212], [4.278, 8.612, 18.252], [4.094, 4.498, 21.981], [0.535, 9.685, 19.879], [7.596, 9.749, 21.976], [9.383, 1.454, 18.132], [4.095, 9.748, 21.978], [5.692, 5.458, 15.93], [2.344, 9.793, 23.936], [2.346, 0.663, 22.462], [0.597, 7.026, 22.173], [9.347, 0.663, 22.461], [5.846, 2.102, 23.986], [5.846, 4.544, 23.938], [7.809, 9.426, 14.536], [9.311, 5.81, 20.456], [7.596, 3.248, 23.562], [4.097, 1.776, 22.173], [2.263, 5.796, 20.325], [4.096, 7.024, 22.176], [7.594, 4.499, 21.979], [2.344, 4.543, 23.939], [0.48, 6.446, 19.45], [9.347, 5.912, 22.463], [7.784, 9.383, 19.861], [0.302, 2.819, 18.817], [2.945, 3.038, 20.017], [4.243, 9.853, 19.798], [3.908, 4.708, 19.844], [9.346, 4.541, 23.935], [2.372, 0.218, 20.29], [7.316, 9.974, 16.529], [5.847, 9.794, 23.935], [2.156, 1.852, 18.738], [0.545, 4.147, 17.214], [4.097, 3.247, 23.563], [5.484, 9.218, 15.503], [4.474, 3.129, 15.464], [4.003, 0.849, 18.307], [4.108, 5.915, 18.121], [3.89, 0.76, 15.652], [2.615, 7.628, 16.86], [6.358, 2.581, 12.913], [8.097, 5.602, 15.832], [10.221, 10.37, 14.205], [2.998, 5.384, 15.671], [1.332, 5.882, 17.75], [4.379, 3.89, 12.25], [0.022, 4.567, 15.242], [2.428, 3.749, 13.817], [6.154, 8.701, 13.897], [6.667, 7.074, 14.088], [9.5, 2.766, 16.556], [2.232, 9.549, 14.572], [10.078, 1.265, 11.513], [4.35, 4.554, 16.495]]}, "structure_after_r2SCAN": {"cell_angstrom": [10.5, 10.5, 29.0], "elements": "O O O O O Si O Si O O O O Si O Si O Si O Si O O O O Si O Si Si Si O Si O O O Si O Si Si O Si Si O O Si O O Si O Si O O O O O O O Si Si O O O O Si O O O O O O Si O O Si O O O O Hf O Hf Hf Hf Hf O O O O O O O Hf O O O O O O Hf O Hf Hf O O O O O O Hf O O O O Hf O Hf O O O Hf O Hf O O O O Hf O O O O O Hf Hf Hf O O Hf Hf O O Hf O Hf Hf Hf O O O O Sr Sr Sr Sr Sr O O O O Sr Mo O O O O Mo", "tags": "11101000101010011001111111101001000111111101001000110011101000000100001011211122222121222121112122121111212211212121222222112212221211111211211211111111111111111111", "positions_angstrom": [[4.32, 1.449, 10.449], [2.391, 7.759, 9.713], [5.926, 5.759, 11.2], [7.817, 4.798, 7.778], [0.424, 2.292, 14.07], [1.522, 1.25, 6.027], [5.402, 3.393, 7.521], [4.64, 0.647, 6.158], [2.121, 2.317, 11.738], [2.52, 8.545, 5.207], [4.175, 4.573, 9.572], [1.077, 5.396, 6.508], [4.577, 0.337, 9.271], [9.558, 6.74, 7.739], [8.636, 4.002, 6.622], [9.312, 1.13, 8.997], [2.065, 7.086, 11.144], [3.071, 0.876, 5.913], [10.462, 2.067, 8.381], [1.981, 8.043, 12.451], [0.592, 6.429, 11.155], [7.668, 6.804, 9.557], [2.845, 10.305, 11.931], [9.893, 3.34, 14.706], [8.312, 10.043, 10.723], [9.935, 5.322, 11.212], [2.969, 9.169, 13.092], [1.106, 8.886, 5.924], [8.433, 3.663, 14.164], [4.436, 5.568, 5.526], [0.708, 10.421, 5.464], [6.4, 1.382, 16.328], [4.964, 9.688, 5.525], [10.241, 6.297, 6.32], [1.336, 2.779, 5.422], [6.788, 9.678, 11.075], [4.469, 5.028, 11.105], [7.646, 2.096, 10.998], [3.443, 1.322, 11.845], [8.763, 1.106, 10.535], [3.219, 6.015, 11.486], [9.516, 4.947, 9.71], [2.011, 4.146, 6.054], [8.566, 5.958, 11.888], [1.316, 8.785, 7.551], [4.153, 4.334, 8.006], [0.696, 2.806, 9.624], [5.995, 3.208, 5.997], [0.04, 7.7, 5.542], [4.352, 5.691, 7.147], [0.081, 3.984, 11.881], [6.895, 8.121, 11.625], [7.597, 3.036, 5.891], [9.241, 5.176, 5.652], [3.109, 10.162, 9.12], [0.619, 2.572, 11.217], [7.263, 6.617, 11.111], [9.753, 3.099, 7.363], [5.733, 9.842, 9.867], [5.626, 4.54, 5.132], [3.855, 8.33, 7.446], [4.02, 8.399, 5.816], [4.667, 7.1, 5.08], [5.421, 1.825, 5.393], [1.115, 1.322, 7.572], [6.301, 10.334, 12.477], [2.792, 3.655, 7.407], [5.012, 0.698, 7.743], [2.661, 8.774, 8.468], [3.067, 4.83, 5.012], [4.11, 1.572, 13.268], [8.626, 5.834, 8.708], [6.062, 0.963, 19.98], [9.729, 8.639, 19.469], [2.64, 2.442, 23.726], [0.96, 0.658, 17.998], [5.984, 7.47, 18.434], [6.217, 8.794, 19.969], [7.889, 8.84, 23.299], [2.638, 6.253, 22.203], [0.889, 8.841, 23.301], [0.889, 3.589, 23.301], [7.89, 7.366, 21.911], [7.339, 6.13, 17.791], [0.888, 10.091, 21.716], [9.764, 5.441, 17.877], [0.89, 2.118, 21.911], [6.14, 7.694, 23.725], [0.89, 4.841, 21.718], [8.169, 5.1, 19.221], [9.637, 10.134, 23.672], [6.091, 5.965, 20.002], [2.509, 3.219, 16.802], [1.725, 8.452, 18.796], [9.638, 2.442, 23.724], [7.45, 8.742, 17.649], [4.39, 8.839, 23.302], [7.888, 2.117, 21.91], [6.243, 2.08, 18.206], [6.138, 6.253, 22.203], [9.619, 0.722, 19.981], [4.48, 8.556, 13.224], [7.982, 3.167, 18.645], [9.432, 0.396, 16.236], [2.639, 7.693, 23.727], [7.857, 0.643, 18.203], [6.138, 1.004, 22.2], [9.639, 7.692, 23.726], [5.211, 3.828, 18.001], [4.518, 8.903, 18.044], [4.387, 4.839, 21.72], [0.807, 9.977, 19.626], [7.888, 10.09, 21.715], [9.651, 1.709, 17.9], [4.387, 10.089, 21.718], [6.03, 5.478, 15.656], [2.636, 10.134, 23.675], [2.638, 1.004, 22.201], [0.889, 7.367, 21.912], [9.639, 1.005, 22.2], [6.139, 2.444, 23.726], [6.138, 4.885, 23.677], [7.982, 9.604, 14.326], [9.588, 6.124, 20.186], [7.889, 3.589, 23.301], [4.389, 2.117, 21.912], [2.577, 6.157, 20.067], [4.388, 7.366, 21.915], [7.887, 4.84, 21.718], [2.636, 4.884, 23.678], [0.77, 6.732, 19.195], [9.639, 6.254, 22.202], [8.048, 9.694, 19.629], [0.55, 3.111, 18.587], [3.164, 3.391, 19.778], [4.523, 10.172, 19.561], [4.182, 5.025, 19.592], [9.638, 4.883, 23.674], [2.64, 0.534, 20.041], [7.564, 10.234, 16.304], [6.139, 10.135, 23.674], [2.407, 2.16, 18.527], [0.785, 4.402, 16.976], [4.389, 3.589, 23.302], [5.672, 9.385, 15.411], [4.678, 3.264, 15.271], [4.27, 1.164, 18.098], [4.418, 6.189, 17.833], [4.037, 0.897, 15.583], [2.913, 7.846, 16.594], [6.439, 2.683, 12.976], [8.376, 5.834, 15.599], [10.432, 10.522, 14.004], [3.314, 5.61, 15.416], [1.624, 6.107, 17.52], [4.482, 3.897, 12.188], [0.272, 4.757, 14.982], [2.583, 3.846, 13.752], [6.3, 8.836, 13.817], [6.86, 7.228, 14.032], [9.728, 3.024, 16.346], [2.396, 9.609, 14.539], [10.142, 1.291, 11.494], [4.623, 4.728, 16.255]]}, "run_times": ["melt and quench of 2 cells with the learned potential PET-MAD, 64 runs (164 atoms): 2,013 to 4,847 s each on 4 vCPUs (AMD EPYC, Intel Xeon).", "r²SCAN relaxation, 128 runs (164 atoms): 104 to 1,006 s each on 16 vCPUs (AMD EPYC, Intel Xeon).", "HSE06 single point, 4 runs (164 atoms): 482 to 941 s each on 16 vCPUs (AMD EPYC, Intel Xeon)."]}